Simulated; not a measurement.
{"defect": "a dangling bond on Si, backed by two Si and one Ge", "passivant": "F", "place": "0.9 Å into the Si₀.₇₅Ge₀.₂₅ from interface 2, strained Si₀.₇₅Ge₀.₂₅(110) under SiO₂", "stack": "SiO₂ on strained Si₀.₇₅Ge₀.₂₅(110)", "series": ["one dangling bond's passivants (at H125, a dangling bond on Si, backed by two Si and one Ge) in a stack of SiO₂ on strained Si₀.₇₅Ge₀.₂₅(110), by the passivant", "F on the dangling bonds in a stack of SiO₂ on strained Si₀.₇₅Ge₀.₂₅(110)", "F, at the dangling bond that H125 leaves in a stack of SiO₂ on Si(110), and in stacks of the same bonding, by the channel's share of Ge"], "model": "The clean cell has 231 atoms and is 10.9 × 11.5 Å in the plane. It repeats 19 Å of Si₀.₇₅Ge₀.₂₅ and 12 Å of amorphous SiO₂, with no vacuum. In the plane the Si₀.₇₅Ge₀.₂₅ has r²SCAN's lattice constant of Si (a = 5.444 Å). The alloy has its share of Ge in each plane, at random, but its atoms that bond to the film's anions are all Si, and so are those that bear H. Its band edges are those of a 16-atom cell, which in r²SCAN lay within 0.06 eV (about 10% of the gap) of the mean of six random 64-atom ones. The film is one small, fully bonded network of about 2.3 g/cm³, which stands in for the glass. The channel's atoms with one, two and three bonds to O number 10, 1 and 0 at interface 1, and 10, 0 and 0 at interface 2. The cell has the bonds of a model of SiO₂ on Si(110). That is one of 48 networks that were annealed by switching bonds under a model of springs, with six H atoms on chosen sorts of site. The learned potential PET-MAD relaxed the lowest, and r²SCAN chose among eight for a low energy, a clean gap, a small field in the channel and a usual density. The cell was aged until 47 anneals and pushes with PET-MAD proposed nothing that r²SCAN put 0.01 eV lower. r²SCAN then relaxed its atoms and its period. A real interface has many local structures, and this is only one.", "method": "Plane-wave PAW DFT in our DFT code, with waves that fade out about a cutoff of 510 eV and end at 561, the one k-point (¼, ¼, ¼) and 0.01 eV of Gaussian smearing. The meta-GGA r²SCAN and the screened hybrid HSE06 each relaxed all the atoms, at a fixed lattice. The learned potential PET-MAD, which knows no charge, relaxed 10 starts of the bare defect and 40 with the passivant, and proposed their forms. Rough neutral single points, and then the relaxed states' orbitals, suggested which charges could be stable with the Fermi level between about -1.6 and 2.5 eV on HSE06's scale below. No charge past ±4 was tried, nor past ±2 in a cell that differs from the clean one only by an O atom or an added H. r²SCAN relaxed the likeliest forms, and any that were built by rule, with the charge +1, 0 or −1 when bare and 0 with the passivant. In each charge that the passivated one held, it also relaxed any new form among the lowest two that another learned potential found from those forms and 32 or more distortions. For the passivated defect that search had two rounds, whose starts and forms are counted together, repeats included. The second had more and other distortions, and handed up to twice as many forms to r²SCAN. HSE06 relaxed the lowest of them, and further starts. Each charge's lowest state was then solved again with a free spin and a search for lower electronic states. A charge counts only if it stays at the defect, and its periodic images are removed by this study's own solution of Komsa and Pasquarello's model for layered dielectrics. The single points are only of the charges that HSE06 holds. So small a cell can't show a shallow level. A layer's band edges are calculated apart, in the same functional on a k-mesh, and lined up by the potential at its inner atoms. They are the bulk material's, and lack a thin layer's confinement, though a monolayer's are those of the lone sheet. A crystal's have r²SCAN's shift from spin–orbit coupling, which nothing else has, and a glass's lie in the tails of its bands. No energy has vibrations or temperature.", "known_errors": "Against 10 measured activation energies of H₂'s reaction with dangling bonds and of the H's loss, with zero-point terms, HSE06 was 0.35 eV off on average (16% of their size). That missed our marks, but beat predicting no change between like cases. The others' mean misses were: HISS 0.36 eV (17%), r²SCAN 0.39 eV (18%). At the Si and Ge of a channel, its barriers counted from H₂ in the gas were on average 0.33 eV too low (21%), and its energies to free an H atom 0.48 eV too high (18%). Some of the measured barriers count from H₂ dissolved in the oxide, which could move that first error by 0.1 eV (6%) either way. Those are all in Si, SiGe, SiC or SiO₂, and no other material's, passivant's or step's energy was checked. r²SCAN's anharmonic X–H stretches were on average 2.6% from 12 measured ones, some of them on free surfaces. That failed our check, as it did no better between like cases than predicting no change. Against 10 measured levels of dangling bonds at Si and SiC under SiO₂, HSE06 was 0.58 eV off on average (28% of the gap). That failed our check, as it did no better between like cases than predicting no change. On Si its +1/0 levels were on average 0.31 eV too low (28%), and its 0/−1 levels 0.13 eV too high (12%). On SiC those of a C adatom over a second-layer C, which may not be the measured centre, were 2.01 eV too high (62%). Against 46 measured levels of main-group defects in bulk crystals, placed in the middle of such stacks' channels, HSE06 gave a value for 43, and was 0.13 eV off on average (7% of the gap). That missed our marks, but beat predicting no change between like cases. Against 24 measured levels of transition metals placed likewise, HSE06 was 0.18 eV off on average (13% of the gap). That passed our check. Against 9 measured levels in insulators, which are less surely assigned, HSE06 gave a value for 7, and was 0.54 eV off on average (8% of the insulator's calculated gap), mostly too low. That missed our marks, but beat predicting no change between like cases. Against 36 measured valence offsets at insulators, HSE06 was 0.73 eV off on average (36% of their size), mostly too low. That missed our marks, but beat predicting no change between like cases. HSE06's isotropic hyperfine couplings were a median of 22% from 9 measured ones. That missed our marks, but beat predicting no change between like cases. A 4×4 k-mesh moved r²SCAN's formation energies of seven defects by up to 0.03 eV (about 1%) in a stack on Si that is 12 Å wide, and a Si vacancy's by 0.18 eV (about 5%) in one of 11 Å. The search for forms had one round unless the method says two, and it can miss a lower one, above all in a glass. After one round, a harder search put some charge over 0.1 eV lower in r²SCAN in 18 of 70 random defects, by 0.55 eV on average (19% of those formation energies) and up to 1.3. After two, a third round did so in 8 of 50 others, by 0.47 eV on average (23% of those formation energies) and up to 1.0. A state with fewer than two unpaired electrons had our DFT code's light search for lower electronic states, and its standard one lowered none of 180 such states. In 139 defects, VASP's r²SCAN levels on the same structures differed by 0.02 eV on average (0.8% of the first layer's HSE06 gap). In 73 cases drawn at random, a wider search from another seed found a passivated form over 0.1 eV lower in r²SCAN for 21, by up to 3.44 eV (74% of its binding energy). In 69 cases, VASP's r²SCAN binding energy on the same structures differed by 0.03 eV on average (0.5%).", "notes": ["The stack was built round an H atom at this site, so a larger passivant may have less room than one that was there as the insulator grew.", "In each charge the search preferred forms in which the passivant stays as a cap on that atom. One with other bonds can be lower.", "The lone interstitial: In HSE06's charge +1 it brings the new bonds Si57–F232 and Si65–F232. In HSE06's charge −1 it brings the new bond Si65–F232.", "Bare: At a level outside the gap of Si₀.₇₅Ge₀.₂₅, one of the two charges would in time give its carrier to those bands. It stays at the defect here, since this thin cell's gap is wider or its own atoms hold it.", "With the passivant: No other charge was run, as no form had an orbital at the defect that could take one in that range. This cell can't show a shallow level."], "conventions": "Edges, levels and orbitals count from each functional's own valence edge of Si₀.₇₅Ge₀.₂₅, where that layer comes nearest to the bare defect, though a lone interstitial inside that layer counts from the edge at its own place. A built-in field makes that edge vary with depth, which moves any energy that changes the charge. A binding energy is what it takes to remove the passivant, and a reaction energy is negative where passivation gives energy off. An energy at an edge or at mid-gap has the Fermi level there in Si₀.₇₅Ge₀.₂₅, and each defect in its lowest held charge. Atoms keep their numbers in the clean stack, added ones follow those, and z runs across the layers. Each near atom is at its periodic image nearest the defect, so a bond may cross the cell's edge. An IAO charge is an atom's charge in our DFT code's intrinsic atomic orbitals.", "band_edges_eV": {"HSE06": {"Si₀.₇₅Ge₀.₂₅": {"valence": 0.0, "conduction": 0.9}, "amorphous SiO₂": {"valence": -3.87, "conduction": 3.61}}, "HISS": {"Si₀.₇₅Ge₀.₂₅": {"valence": 0.0, "conduction": 1.16}, "amorphous SiO₂": {"valence": -4.39, "conduction": 4.16}}, "TASK": {"Si₀.₇₅Ge₀.₂₅": {"valence": 0.0, "conduction": 0.82}, "amorphous SiO₂": {"valence": -3.63, "conduction": 4.87}}, "r²SCAN": {"Si₀.₇₅Ge₀.₂₅": {"valence": 0.0, "conduction": 0.55}, "amorphous SiO₂": {"valence": -3.26, "conduction": 3.1}}, "G₀W₀ from HSE06, in the bulk crystal, on HSE06's scale, with no like correction to the defect's levels": {"known_error": "G₀W₀'s edges aren't shown to be better than the hybrids'. It has no vertex terms or vibrations, its gap of Si is 1.41 eV, or 26% over the 1.12 measured at room temperature, and a start from r²SCAN made seven crystals' gaps 6 to 15% narrower.", "Si₀.₇₅Ge₀.₂₅": {"valence": -0.55, "conduction": 0.61}}}, "binding_energy_eV": {"against a free F atom": {"with both in charge 0": {"HSE06": 5.3, "HISS": 5.43, "r²SCAN": 5.5}, "at the valence edge": {"HSE06": 5.3, "HISS": 5.4, "r²SCAN": 5.5}, "at mid-gap": {"HSE06": 5.3, "HISS": 5.43, "r²SCAN": 5.5}, "at the conduction edge": {"HSE06": 5.3, "HISS": 5.43, "r²SCAN": 5.5}}, "against interstitial F, as found at one place 9.5 Å into the Si₀.₇₅Ge₀.₂₅": {"at the valence edge, where HSE06 gives that the charge +1": {"HSE06": 2.39, "r²SCAN": 2.59}, "at mid-gap, where HSE06 gives that the charge +1": {"HSE06": 2.84, "r²SCAN": 2.86}, "at the conduction edge, where HSE06 gives that the charge −1": {"HSE06": 2.58, "r²SCAN": 2.66}}}, "reaction_energy_at_mid-gap_eV": {"exchanging atoms with F₂ molecules": {"HSE06": -4.52, "HISS": -4.78, "r²SCAN": -4.65}, "from HF, giving off 1/2 H₂": {"HSE06": -1.62, "HISS": -1.74, "r²SCAN": -1.83}}, "effect on the gap of Si₀.₇₅Ge₀.₂₅": {"bare, it has a deep level in the gap; with the passivant, it is neutral across the gap": ["HSE06", "HISS"], "bare, it is neutral across the gap; with the passivant, it is neutral across the gap": ["r²SCAN"]}, "lowest_held_charges_as_the_Fermi_level_rises_through_that_gap": {"bare": {"HSE06": ["0", "−1"], "HISS": ["+1", "0"], "TASK": ["0", "−1"], "r²SCAN": ["0"]}, "passivated": {"HSE06": ["0"], "HISS": ["0"], "r²SCAN": ["0"]}}, "charge_transition_levels_eV": {"bare": {"+1/0": {"HSE06": -0.03, "HISS": 0.03, "TASK": -0.25, "r²SCAN": -0.22}, "0/−1": {"HSE06": 0.89, "HISS": 1.21, "TASK": 0.78, "r²SCAN": 0.67}}, "passivated": "No deep level was found."}, "agreement_of_the_functionals": {"spread_of_the_binding_energy_at_mid-gap": "0.20 eV, or 4% of HSE06's binding energy", "all_give_the_reaction_with_the_elements_one_sign": true, "all_give_one_effect_on_the_gap": false}, "bare_at_mid-gap_in_HSE06": [{"charge": "0", "net_spin_moment_mu_B": 1, "atoms": [{"atom": "Si2", "bonds_angstrom": {"Si10": 2.324, "Si5": 2.325, "Ge24": 2.339}, "bond_angles_degrees": [112.6, 113.3, 115.4], "iao_charge": -0.1, "iao_charge_in_the_clean_stack": 0.0}], "largest_move_of_a_host_atom_angstrom": {"within 5 Å": 0.07, "beyond": 0.04}, "hirshfeld_spins": {"Si2": 0.54}, "hyperfine_couplings_MHz": [{"atom": "Si2", "isotope": "Si-29", "isotropic": -243.6, "principal_values": [-383.8, -174.6, -172.6]}, {"atom": "Si21", "isotope": "Si-29", "isotropic": -37.5, "principal_values": [-45.4, -34.4, -32.6]}, {"atom": "Si16", "isotope": "Si-29", "isotropic": -28.3, "principal_values": [-35.6, -25.5, -23.9]}, {"atom": "Si5", "isotope": "Si-29", "isotropic": 9.9, "principal_values": [3.9, 12.3, 13.4]}], "localised_orbitals": [{"eV": -0.2, "spin": "up", "filling": 1.0, "share_on_the_near_atoms": 0.58, "largest_shares": {"Si2": 0.29}}, {"eV": 1.21, "spin": "down", "filling": 0.0, "share_on_the_near_atoms": 0.68, "largest_shares": {"Si2": 0.35}}], "included_correction_for_periodic_images_eV": 0.0}], "passivated_in_HSE06": [{"charge": "0", "net_spin_moment_mu_B": 0, "atoms": [{"atom": "F232", "bonds_angstrom": {"Si2": 1.615}, "iao_charge": -0.54}, {"atom": "Si2", "bonds_angstrom": {"F232": 1.615, "Si10": 2.336, "Si5": 2.345, "Ge24": 2.347}, "bond_angles_degrees": [102.6, 104.5, 108.2, 112.2, 113.9, 114.2], "iao_charge": 0.53, "iao_charge_in_the_clean_stack": 0.0}], "new_bonds_angstrom": {"Si2–F232": 1.61}, "largest_move_of_a_host_atom_angstrom": {"within 5 Å": 0.11, "beyond": 0.09}, "included_correction_for_periodic_images_eV": 0.0, "near_atoms_angstrom": {"Si2": [0.53, -0.05, 0.6], "F232": [-0.53, 0.05, -0.6], "Si10": [1.8, 1.89, 0.34], "Ge24": [-0.78, -0.07, 2.55], "Si5": [1.75, -2.04, 0.34], "O185": [1.3, -0.08, -2.68], "O173": [-2.09, -2.08, -0.65], "O198": [2.23, 1.92, -1.27], "O174": [-2.35, 2.03, -0.97], "Si153": [1.34, 1.52, -2.59], "O231": [2.24, -2.08, -1.25], "O217": [-0.15, 2.15, -2.51], "O218": [-0.12, -2.21, -2.49], "Si145": [1.39, -1.67, -2.58], "Si135": [-1.25, -3.0, -1.67], "Si144": [-1.3, 2.99, -1.74], "Si7": [-3.32, 1.86, 0.36], "Si3": [-3.29, -2.01, 0.48], "Si21": [3.32, 1.83, 2.17]}}], "run_times": ["r²SCAN relaxation in our DFT code, 30 runs (230 to 232 atoms): 51 to 636 s each on 16 vCPUs (AMD EPYC, Intel Xeon).", "search of the defect's forms with the learned potential PET-MAD, 5 runs (230 to 232 atoms): 170 to 374 s each on 16 vCPUs (AMD EPYC, Intel Xeon).", "r²SCAN single point with a search for lower states in our DFT code, 10 runs (230 to 232 atoms): 155 to 314 s each on 16 vCPUs (AMD EPYC, Intel Xeon, Intel Xeon Platinum 8488C).", "r²SCAN rough single points on the proposed forms in our DFT code, 10 runs (230 to 232 atoms): 65 to 318 s each on 16 vCPUs (AMD EPYC, AMD EPYC 9755, Intel Xeon).", "HSE06 relaxation in our DFT code, 6 runs (231 to 232 atoms): 279 to 1,195 s each on 16 vCPUs (AMD EPYC, Intel Xeon).", "HSE06 single point with a search for lower states in our DFT code, 4 runs (230 to 231 atoms): 30 to 35 s each on one H200.", "HSE06 relaxation in our DFT code, 3 runs (230 atoms): 16 to 23 s each on one H200.", "HISS single point with a search for lower states in our DFT code, 4 runs (230 to 231 atoms): 48 to 66 s each on one H200.", "TASK single point with a search for lower states in our DFT code, 4 runs (230 to 231 atoms): 118 to 446 s each on 16 vCPUs (AMD EPYC, Intel Xeon).", "relaxations with a learned potential, and not DFT, 8 runs (231 to 232 atoms): 5 to 12 s each on one shared H100.", "HSE06 single point with a search for lower states in our DFT code, 4 runs (231 to 232 atoms): 955 to 1,806 s each on 32 vCPUs (Intel Xeon).", "HISS single point with a search for lower states in our DFT code (231 atoms): 1,000 s on 32 vCPUs (AMD EPYC)."]}